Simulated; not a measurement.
{"material": "amorphous Hf₅₃Zr₄₇ oxide", "nominal_atomic_percent": {"Hf": 17.67, "O": 66.67, "Zr": 15.67}, "how_its_cells_were_made": "The learned potential PET-MAD-S 1.6 cooled 6 melts of about 102 atoms (starting temperature 4100 to 4500 K) at 91 to 280 K/ps, with its pressure corrected to DFT's, to 45% of their starting temperature, and then to 300 K in a few ps. VASP, in r²SCAN+rVV10 without spin, then relaxed each glass's atoms and volume at 0 K. Springs kept the hot anions from pairing. So fast a quench leaves more disorder than a real glass has, and the composition may really crystallise or unmix.", "cell": "Number 1 of 6. One cell's values scatter about the glass's.", "atoms_in_the_cell": {"Hf": 18, "O": 68, "Zr": 16}, "structure": {"method": "A learned potential's quench, last relaxed in r²SCAN+rVV10 by our DFT code.", "cubic_cell_side_angstrom": 10.832, "positions_angstrom": {"Hf": [[5.43, 1.16, 5.76], [10.61, 10.63, 6.26], [1.59, 6.19, 6.83], [2.35, 7.19, 3.48], [10.45, 1.84, 3.5], [7.43, 6.05, 3.84], [4.1, 2.77, 0.27], [4.81, 8.04, 6.03], [6.13, 2.98, 8.41], [5.27, 9.03, 2.94], [8.29, 2.69, 5.92], [4.97, 5.67, 1.56], [9.55, 8.0, 8.58], [1.59, 6.1, 0.06], [0.82, 2.21, 10.76], [0.66, 3.15, 6.22], [7.8, 3.32, 1.02], [1.9, 8.58, 8.76]], "O": [[9.07, 6.06, 8.13], [3.15, 10.05, 9.36], [1.19, 8.67, 2.94], [6.34, 9.83, 9.39], [5.7, 5.07, 3.46], [5.81, 10.72, 4.11], [1.23, 6.5, 4.98], [3.58, 10.36, 2.63], [9.82, 8.43, 1.21], [9.23, 10.16, 7.88], [6.35, 5.03, 8.53], [10.12, 1.81, 7.01], [8.8, 2.32, 2.49], [5.77, 3.9, 0.85], [10.46, 6.44, 10.34], [2.58, 1.99, 9.91], [6.92, 2.12, 4.57], [8.15, 4.94, 2.26], [2.33, 6.3, 8.98], [7.92, 5.1, 5.52], [7.04, 9.87, 2.07], [8.53, 0.05, 10.57], [1.97, 2.26, 7.26], [4.23, 2.44, 4.61], [3.19, 4.86, 6.66], [5.37, 6.07, 6.18], [3.16, 4.69, 0.87], [9.97, 9.1, 5.28], [10.81, 0.86, 9.58], [8.92, 7.18, 3.13], [4.86, 1.4, 7.81], [5.64, 7.48, 8.21], [9.06, 0.87, 4.89], [5.96, 3.31, 6.41], [3.47, 0.39, 5.77], [0.41, 7.64, 7.59], [3.15, 7.69, 7.16], [6.27, 7.78, 4.28], [6.62, 6.93, 1.31], [4.69, 6.38, 10.4], [9.51, 2.78, 10.45], [2.22, 8.16, 0.03], [7.36, 1.09, 7.16], [3.2, 5.15, 3.77], [1.43, 10.19, 7.39], [5.57, 9.84, 6.46], [4.03, 7.33, 2.25], [8.07, 7.77, 10.08], [9.91, 3.3, 4.85], [7.95, 8.07, 7.14], [3.15, 2.4, 2.07], [0.32, 4.68, 7.38], [0.48, 2.79, 1.88], [5.07, 9.18, 0.72], [6.99, 1.98, 9.94], [3.68, 8.41, 4.5], [1.25, 5.92, 2.07], [8.31, 4.98, 10.62], [1.54, 2.87, 4.3], [0.85, 4.21, 10.25], [9.76, 10.74, 2.55], [6.66, 1.62, 1.68], [0.09, 9.05, 9.66], [4.53, 0.81, 0.23], [8.35, 3.33, 8.02], [1.28, 0.24, 0.9], [0.9, 0.5, 4.6], [4.42, 3.75, 9.23]], "Zr": [[10.29, 10.18, 0.4], [3.07, 10.04, 0.63], [2.86, 0.98, 3.98], [7.31, 6.11, 7.19], [6.04, 7.89, 10.24], [2.01, 4.02, 2.61], [7.6, 0.69, 3.24], [8.96, 1.39, 8.94], [9.83, 4.62, 9.34], [6.45, 0.12, 0.34], [2.95, 0.78, 7.96], [7.14, 9.87, 7.62], [4.34, 5.71, 8.43], [10.12, 8.82, 3.32], [8.73, 6.66, 0.99], [4.58, 4.38, 5.12]]}}, "density": {"method": "The volume that VASP's r²SCAN+rVV10 gave after the learned potential's quench.", "known_error": "It was 4% from the measured density (root mean square) in 45 oxide glasses and dense films.", "g_per_cm3": 7.53}, "thermal_conductivity": {"method": "Calculated by the harmonic theory of Allen and Feldman, in r²SCAN+rVV10 without spin, by our plane-wave PAW DFT code. That relaxed the cell's atoms again at its volume, to 0.003 eV/Å, and found its force constants by perturbation theory, at 500 eV and Γ. They were interpolated to 4×4×4 wavevectors, with the long-ranged forces of the Born charges. A mode's diffusivity sums its couplings to the others by the heat flux, and we gave that sum's delta function a Gaussian's standard deviation of 1.1 meV, which is four spacings of the lower half of the modes. The modes have Bose–Einstein statistics, and the structure is frozen at every temperature. Anharmonicity, the long free paths of sound waves, any electrons' heat and a film's interfaces are left out.", "known_error": "It usually reads low, and it failed its check on films. For about 55 bulk oxide glasses at room temperature, it gave a median 0.8 of the measured value, and 0.65 to 1.1 for eight in ten. About a quarter of those were measured as diffusivities, which we multiplied by our own heat capacities. For 19 oxide and nitride films the median was 0.8 too, but that range was 0.5 to 1.6, and it predicted the changes between one laboratory's films no better than assuming none. In–Zn and In–Ga–Zn oxides read 0.45 to 0.75, and no oxide of Hf or Zr could be checked. Other temperatures are nearly unchecked, and the cold values can be much lower still, as Si₃N₄'s was at 100 K.", "at_300_k_w_per_m_k": 0.864, "along_x_y_and_z_at_300_k_w_per_m_k": [0.852, 0.862, 0.879], "by_temperature_w_per_m_k": {"100 K": 0.415, "150 K": 0.585, "200 K": 0.711, "250 K": 0.801, "300 K": 0.864, "400 K": 0.943, "500 K": 0.986, "600 K": 1.01}}, "dielectric_response": {"method": "Perturbation theory in r²SCAN+rVV10 by our DFT code, on a shifted 2×2×2 mesh, with the ions' part from the harmonic modes at Γ. One soft mode can dominate that part in a cell.", "known_error": "These weren't themselves checked against measurements. In 356 oxide cells both constants were a median 2% above those of a method in VASP, whose static constant erred by about 25% against measured oxides. That one was 1.6 to 1.8 times too high for five of nine films with much La or Zr, and only 0.4 to 0.6 of the four highest measured constants, those of Nb₂O₅, SrTa₂O₆, LaLuO₃ and a bismuth borate.", "electronic_dielectric_constant": 4.53, "static_dielectric_constant": 22.9, "mean_born_charges_e": {"Hf": 5.07, "O": -2.55, "Zr": 5.12}}, "notes_on_the_results": {"remarks": ["1 of the 6 melts showed Bragg peaks at first, and ended amorphous only when cooled again, faster."]}, "run_times": ["r²SCAN+rVV10 relaxation, perturbation theory with a field and Allen–Feldman sums in our DFT code (102 atoms): 755 s on 16 vCPUs (AMD EPYC)."]}